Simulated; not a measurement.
{"formula": "KBaTiF6", "space_group": "C2/c", "property": "refractive index and optical absorption", "method": {"name": "r²SCAN+U by independent particles, moved to HSE06's gap, without excitons, local fields, phonons or spin–orbit coupling", "program": "dft", "known_error": "We have no test on magnets, and in our tests on 54 other crystals with direct gaps over 1.2 eV, it missed the refractive index measured below the gap by 3% on average."}, "notes": ["In a magnet one shift for all transitions is crude, and those within an ion's own shell, which colour many such crystals, are missing.", "The onsets share the error of HSE06's gap. In our tests on 44 magnetic insulators of 3d metals, HSE06 missed the measured gap, mostly an edge of absorption, by 0.7 eV on average, and was usually too wide.", "The remaining notes are on the crystal's structure and ground state.", "In our tests on five chlorides and bromides, the gap in r²SCAN with a U was up to 1.5 eV too narrow. We have tested no fluoride, whose gap may be several eV too narrow.", "r²SCAN+U can choose the wrong magnetic order, or give one to a crystal that really has none.", "A U can give moments to a compound with one d electron that really has none, as it does the metal SrVO₃, and VO₂, whose ions really pair.", "With a U, an order of the d orbitals can distort a crystal far more than it really does."], "caution": "Some of these results are doubtful; see the notes after them.", "structure": {"cell": {"a": 6.144, "b": 10.474, "c": 10.258, "beta": 90.09}, "sites": [["K", "4e", 0, 0.3331, 0.25], ["Ba", "4a", 0, 0, 0], ["Ti", "4e", 0, 0.6658, 0.25], ["F", "8f", 0.1245, 0.1974, 0.6392], ["F", "8f", 0.1452, 0.4606, 0.6379], ["F", "8f", 0.2291, 0.1587, 0.1396]], "relaxed_in": "r²SCAN+U (U = 1.4 eV on Ti)", "starting_structure": "a calculated one from the Alexandria database"}, "values": {"refractive_index_at_long_wavelengths": 1.44, "electronic_permittivity": 2.09, "refractive_index_at_589_nm": 1.45, "refractive_index_at_589_nm_by_polarisation": {"at 14° from c": 1.44, "at 14° from a": 1.46, "along b": 1.46}, "birefringence_at_long_wavelengths": 0.015, "birefringence_at_589_nm": 0.015, "abbe_number": 75, "onset_of_direct_absorption_at_1_per_μm_eV": 7.93, "onset_above_band_gap_eV": 4.62, "onset_of_direct_absorption_at_10_per_μm_eV": 8.28, "direct_absorption_at_589_nm_per_μm": 0, "efficiency_of_an_ideal_solar_cell_0.5_μm_thick_by_direct_absorption_percent": 0.1}, "ground_state": {"method": "r²SCAN+U", "program": "dft", "energy_above_hull_meV_per_atom": 63, "magnetic_order": "ferromagnetic", "kind_of_order_is_decided_in_this_method": false}, "notes_on_the_results": {"notes": ["Every transition is moved up by 1.31 eV, which makes the least direct gap 3.31 eV, as in HSE06. That is also its band gap.", "The transition across r²SCAN+U's least direct gap, at Γ, is forbidden or nearly so: its Kane energy 2|p|²/m is under 0.01 eV. No transition at that point up to 3.0 eV higher has a mean Kane energy of 1 eV.", "Direct absorption that is under 1 per μm, but can still matter in a thick piece, begins at the least direct gap of 3.31 eV.", "Some polarisation reaches 1 per μm at 5.68 eV, but from 6.51 to 7.89 eV none does, and only at 8.00 eV do they all. The first polarisation lies at 3° from a and the last at 23° from a, 20° apart. In between, the strongest absorption falls back to 0.24 per μm, at 7.40 eV.", "Up to 10 eV, the mean ε₂, smoothed by 0.1 eV, has peaks of 1.2 at 8.5 eV and 1.2 at 9.2 eV.", "A weaker band lies below the main absorption, and the onset at 1 per μm may be either's.", "The remaining notes are on the crystal's structure and ground state.", "The crystal's relaxation began in space group P-31c with 18 atoms in the primitive cell, and didn't keep that symmetry.", "The magnetic order is undecided, since the lowest states are too close to rank with confidence.", "The gap depends on the order: in r²SCAN+U and on the same k-points, another state, with opposed spins and no net moment, has a gap that is 0.06 eV wider."]}, "run_times": {"this_property": ["HSE06 single point with band energies (18 atoms, 24 k-points, bands at 3 k-points, spin-polarised): 66 s on 16 vCPUs (Intel Xeon).", "r²SCAN+U single point with independent-particle optics (18 atoms, 120 k-points, 60-point k-mesh for the optics, 160 bands, k·p interpolation between the k-points, spin-polarised): 2.0 min on 16 vCPUs (Intel Xeon).", "r²SCAN+U single point with independent-particle optics (18 atoms, 120 k-points, 1 k-point for the optics, 49 empty bands, spin-polarised): 33 s on 16 vCPUs (Intel Xeon).", "Together these used 59 vCPU-minutes."]}}